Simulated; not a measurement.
{"formula": "V4CrRh", "space_group": "Cmmm", "property": "magnetic ground state among collinear orders", "method": {"name": "r²SCAN", "program": "dft", "known_error": "On metals of V to Ni other than oxides and halides in our tests, it told rightly whether a magnet has a net moment or is an antiferromagnet in 82 of 96, made strong magnets' net moments 14% too large on average, and gave moments to 13 of 22 that have no magnetic order. Its competing phases and elements may have used any of our builds. Put on one zero, their energies agreed within 0.13 meV per atom in nine of ten, but about one magnetic run in fifty ended in another state."}, "notes": ["The moments are spins alone, and a site's is that within a sphere whose radius is about 0.4 of its atom's shortest bond.", "A label such as V1 counts that element's sites, in the structure's order.", "r²SCAN puts the magnetic metals Cr, Fe and Co too low in energy beside many of their compounds, so one that has been made can seem unstable, most of all where that element is among its competing phases.", "Plain r²SCAN's moments in the antiferromagnetic metals that we tested were about right where the measured ones are large, but 1 to 2 μB too high where those are about 2 μB or less. Plain r²SCAN also gives moments, small or large, to many metals that have no magnetic order."], "caution": "Some of these results are doubtful; see the notes after them.", "structure": {"cell": {"a": 4.166, "b": 8.96, "c": 4.171}, "sites": [["V", "4i", 0, 0.3318, 0], ["V", "4j", 0, 0.1662, 0.5], ["Cr", "2a", 0, 0, 0], ["Rh", "2c", 0.5, 0, 0.5]], "relaxed_in": "r²SCAN", "starting_structure": "a calculated one from the Alexandria database"}, "values": {"magnetic_order": "antiferromagnetic", "kind_of_order_is_decided_in_this_method": false, "net_moment_μB_per_formula_unit": 0.0, "site_moments_μB": {"V1": [0.37, -0.37], "V2": [0.48, -0.48], "Cr": [0.88, -0.88], "Rh": [0.09, -0.09]}, "list_of_orders": [{"order": "the ground state's order (spins opposed in all of the V1–V1 pairs at 2.54 Å)", "energy_meV_per_magnetic_atom": -0.8}, {"order": "no moments", "energy_meV_per_magnetic_atom": 0}]}, "ground_state": {"method": "r²SCAN", "program": "dft", "energy_above_hull_meV_per_atom": 48}, "notes_on_the_results": {"notes": ["By their coarse meshes of k-points, the list's energies can be several meV off.", "The magnetic order is undecided, since the lowest states are too close to rank with confidence. The values are for one of them. Spins are opposed in all of the Cr–V2 pairs at 2.56 Å and in all of the V2–V2 pairs at 2.57 Å. The spins form alternating (010) layers, 1.5 Å apart. DFT often gives a metal weak moments that the real one lacks, so this one's may not be real.", "This is the lowest state found from 37 collinear starts. The list's distances and energies, per magnetic atom, are from rougher runs with fewer k-points, on the structure relaxed from parallel spins. With the two compared states relaxed and with the full k-points, this state lies 1.3 meV per magnetic atom below the state without moments. The atoms that count as magnetic here are half of the V and all of the Cr."]}}